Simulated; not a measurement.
{"formula": "Ba2Pt4ZnGa3", "space_group": "P-4m2", "property": "optical response and colour of a metal", "method": {"name": "r²SCAN", "program": "dft", "known_error": "In our tests on 21 metals, its reflectance near 633 nm missed the measured one by 4 percentage points in the median, but by 19 to 28 in copper, TiN and AuAl₂, and in an earlier test by 38 in VN."}, "notes": ["The spectrum is that of independent particles, without local fields or spin–orbit coupling. The free electrons' damping isn't calculated, but taken as 0.1 eV. The transitions between bands are smeared by 0.1 eV, and their lifetimes, which would smooth peaks and dips, are left out.", "A reflectance is a flat surface's at normal incidence, and the colour is that of its mirror reflection in daylight. They and ε are means over polarisations. The film is free-standing and has that mean ε, and the sunlight is AM1.5G. The sphere is far smaller than the wavelength, and a value for a range is a mean over photon energy. The dip is the lowest clear local minimum from 390 to 750 nm, and its place is only rough.", "The lowest plasmon is taken as the first energy at which ε₁ rises through zero with an ε₂ under 2, or under 5 if that zero is sharp. The strongest peak of energy loss can lie far higher. Over 8 eV ε₁ often grazes zero, so the plasmon can be many eV wide, and another zero could have counted. Its energy hasn't been tested against measurement."], "structure": {"cell": {"a": 4.487, "c": 10.384}, "sites": [["Ba", "2g", 0, 0.5, 0.249], ["Pt", "1a", 0, 0, 0], ["Pt", "1b", 0.5, 0.5, 0], ["Pt", "2g", 0, 0.5, 0.6272], ["Zn", "1c", 0.5, 0.5, 0.5], ["Ga", "1d", 0, 0, 0.5], ["Ga", "2g", 0, 0.5, 0.8811]], "relaxed_in": "r²SCAN", "starting_structure": "a calculated one from the Alexandria database"}, "values": {"unscreened_plasma_energy_of_free_electrons_eV": 4.73, "least_unscreened_plasma_energy_over_polarisations_eV": 3.31, "polarisation_of_plasmon_and_onset": "across c", "lowest_plasmon_eV": 11.98, "interband_onset_eV": null, "reflectance_percent": {"450 nm": 44, "550 nm": 56, "633 nm": 61, "650 nm": 60}, "permittivity_at_633_nm": {"ε1": -6.6, "ε2": 16}, "dip_in_reflectance": {"wavelength_nm": 410, "reflectance_percent": 39}, "interband_ε2": {"0.5 eV": 51, "0.75 eV": 47, "1 eV": 34, "1.25 eV": 24, "1.5 eV": 17, "2 eV": 15, "3 eV": 8.6, "5 eV": 5.1}, "plasmonic_quality_−ε1/ε2_at_633_nm": 0.41, "colour_CIELAB": {"L*": 80, "a*": 0, "b*": 12, "C*": 12}, "sunlight_absorbed_by_an_opaque_piece_percent": 38, "daylight_through_a_10_nm_film_percent": 35, "width_of_hyperbolic_range_eV": 0.0, "absorption_of_a_small_sphere_in_water_um2_per_um3": {"400 to 700 nm": 25, "700 to 1350 nm": 6.3}, "mean_interband_ε2_from_800_to_2500_nm": 34}, "ground_state": {"method": "r²SCAN", "program": "dft", "energy_above_hull_meV_per_atom": 34, "magnetic_order": "none"}, "notes_on_the_results": {"notes": ["The free electrons' plasma energy is 4.73 eV (5.3 across c and 3.3 along c). The plasmon is given for light polarised across c, where the crystal conducts best. That polarisation's ε₁ first rises through zero at 5.77 eV, but with an ε₂ of 3.8 that is too damped to count as a plasmon. With such a loss a zero counts only if its width is under a fifth of its energy, and this one's width is 4.32 eV. The lowest zero that is sharp, or has little loss, is the plasmon at 11.98 eV.", "Up to 8 eV, the mean ε₂ of the transitions between bands has a local peak of 10 at 3.3 eV. For light polarised across c, the ε₂ of the transitions between bands is already over 1 at 0.3 eV, the lowest energy that is looked at, so no onset is given. A clear window, in which it stays under 1 just above the plasmon, is looked for only where the plasmon lies under 5 eV.", "At 633 nm, depending on the polarisation, it reflects 58% across c and 67% along c, a contrast of 9 points.", "The absorption of a small sphere of it in water has no strong, clear peak between 0.5 and 5 eV, but rises to 81 μm² per μm³ by 5 eV. The sphere's plasmon needs ε₁ near −3.5 and a small ε₂.", "From 3.74 eV to 4.91 eV, ε₁ is negative for one polarisation and positive for another, and that is the widest of several such stretches. But to count as hyperbolic it has to be larger in size than ε₂ in both, and no such range is 0.05 eV wide. Within that stretch it comes nearest at 4.47 eV, where ε is −1.8 + 5.1i across c and 2.1 + 6.0i along c."]}, "run_times": {"this_property": ["r²SCAN single point with independent-particle optics (10 atoms, 294 k-points, 147-point k-mesh for the optics, 166 bands, k·p interpolation between the k-points): 1.9 min on 4 vCPUs (AMD EPYC)."]}}